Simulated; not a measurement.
{"formula": "ZnInGaSe2S2", "space_group": "C2", "property": "orbital make-up of the electronic states", "method": {"name": "r²SCAN, with Löwdin's projections of the states", "program": "our DFT code", "known_error": "In our tests on 61 crystals, our DFT code and VASP agreed within 0.05 eV on a centre and 1 point on a share nine times in ten, but another choice of orbitals often changes a share by 10 to 60% of itself, and typically moves a centre by 0.1 eV, or by 0.3 for an early metal's d and 0.7 for a metal's p."}, "notes": ["Our DFT code projects the states on free atoms' orbitals, made orthogonal by Löwdin's method, and our own script averages over energy, so counts and shares are approximate.", "A shell's centre is the mean energy of the middle 80% of its filled states, over all its element's atoms, and its marks are the means around their 10% and 90% points. Its count includes its share of the bonds, so a formally empty shell has one too.", "In our tests against measurement (in arXiv:1505.05245 and arXiv:2007.11150), r²SCAN put the d states of Zn and Cd 1.6 to 3.2 eV too high.", "Energies are from the valence-band top, and states are counted down to −17 eV. A shell may have gaps between its marks, so its centre is a mean and needn't be a level. Weight in a distant band can pull a mark far out, and the centre too.", "The shares of the highest filled and the lowest empty state are means over any states that are degenerate with them. Those within 0.3 eV can differ, since a flatter band nearby can outweigh that state.", "The rest of the states lies in shells that aren't named, such as most elements' outer s, or in no orbital, as between the atoms. Most metals' empty p shells aren't projected on, so their neighbours' counts and shares take in part of that weight.", "These states are calculated without spin–orbit coupling, which would split In 5p and Se 4p.", "The remaining notes are on the crystal's structure and ground state.", "The gap in r²SCAN is typically 20 to 30% too narrow, by our tests."], "structure": {"cell": {"a": 7.875, "b": 10.731, "c": 5.643, "beta": 134.23}, "sites": [["Zn", "2a", 0, 0, 0], ["In", "2a", 0, 0.5042, 0], ["Ga", "2b", 0, 0.7602, 0.5], ["Se", "4c", 0.2279, 0.1433, 0.4767], ["S", "4c", 0.2326, 0.8715, 0.9844]], "relaxed_in": "r²SCAN", "starting_structure": "a calculated one from the Open Quantum Materials Database"}, "values": {"filled_shells": {"Zn 3d": {"electrons_per_atom": 10.0, "centre_eV": -6.16, "lower_mark_eV": -6.4, "upper_mark_eV": -5.5}, "In 5s": {"electrons_per_atom": 1.0, "centre_eV": -5.92, "lower_mark_eV": -12.7, "upper_mark_eV": -3.3}, "In 5p": {"electrons_per_atom": 1.5, "centre_eV": null, "lower_mark_eV": null, "upper_mark_eV": -1.3}, "Ga 4s": {"electrons_per_atom": 1.0, "centre_eV": -7.24, "lower_mark_eV": -13.1, "upper_mark_eV": -4.2}, "Ga 4p": {"electrons_per_atom": 1.7, "centre_eV": null, "lower_mark_eV": null, "upper_mark_eV": -1.6}, "Se 4p": {"electrons_per_atom": 4.6, "centre_eV": -2.01, "lower_mark_eV": -5.0, "upper_mark_eV": -0.4}, "S 3p": {"electrons_per_atom": 4.8, "centre_eV": -2.38, "lower_mark_eV": -5.4, "upper_mark_eV": -0.6}}, "shares_within_0.3_eV_of_the_valence_band_top_percent": {"Se 4p": 61, "S 3p": 32, "Zn 3d": 2, "In 5p": 1, "Ga 4p": 1, "the rest": 3}, "shares_within_0.3_eV_of_the_conduction_band_bottom_percent": {"In 5s": 29, "Se 4p": 16, "S 3p": 12, "Ga 4s": 6, "In 5p": 1, "the rest": 35}, "shares_of_the_highest_filled_state_percent": {"Se 4p": 68, "S 3p": 26, "Zn 3d": 2, "Ga 4p": 1, "the rest": 3}, "shares_of_the_lowest_empty_state_percent": {"In 5s": 30, "Se 4p": 14, "S 3p": 10, "Ga 4s": 7, "the rest": 39}}, "ground_state": {"method": "r²SCAN", "program": "our DFT code", "energy_above_hull_meV_per_atom": 18, "magnetic_order": "none"}, "notes_on_the_results": {"notes": ["Part of In 5p lies far down, among the s bands, which pull its lower mark down to −12.6 eV, and can pull its centre too, which comes out at −5.25 eV, so neither is given as a value.", "Part of Ga 4p lies far down, among the s bands, which pull its lower mark down to −12.5 eV, and can pull its centre too, which comes out at −5.72 eV, so neither is given as a value."]}, "run_times": {"this_property": ["Our DFT code, r²SCAN single point with density of states (7 atoms, 5×5×5 k-mesh, 11×11×11 k-mesh for the density of states): 33 s on 16 vCPUs (AMD EPYC)."]}}